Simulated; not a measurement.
{"formula": "Sc3TiIr4", "space_group": "P4/mmm", "property": "Mössbauer parameters", "of": {"nucleus": "193Ir"}, "method": {"name": "r²SCAN", "program": "dft", "known_error": "These runs use's own PAW data, which differ from the ground state's."}, "notes": ["Spin–orbit coupling is left out, which can move the gradients at and beside Ir. In our tests it moved some heavy elements' by next to nothing, and Bi's in Bi₂Se₃ by over half."], "structure": {"cell": {"a": 3.089, "c": 13.592}, "sites": [["Sc", "1a", 0, 0, 0], ["Sc", "2g", 0, 0, 0.2507], ["Ti", "1b", 0, 0, 0.5], ["Ir", "2h", 0.5, 0.5, 0.1274], ["Ir", "2h", 0.5, 0.5, 0.3878]], "relaxed_in": "r²SCAN", "starting_structure": "a calculated one from the Alexandria database"}, "values": {"sites": {"Ir1": {"isomer_shift_mm_per_s": 1.38, "quadrupole_splitting_mm_per_s": 3.63, "Vzz_1e21_V_per_m2": 23.5, "asymmetry": 0, "Vzz_axis": "along c"}, "Ir2": {"isomer_shift_mm_per_s": 1.15, "quadrupole_splitting_mm_per_s": -0.03, "Vzz_1e21_V_per_m2": -0.175, "asymmetry": 0, "Vzz_axis": "along c"}}, "mean_isomer_shift_mm_per_s": 1.27}, "ground_state": {"method": "r²SCAN", "program": "dft", "energy_above_hull_meV_per_atom": 20, "magnetic_order": "none"}, "notes_on_the_results": {"notes": ["The parameters are for atoms at rest. Velocities are for the γ ray of 73 keV. The splitting has the sign of eQVzz, for the ground level's tabulated quadrupole moment Q of +751 mb (Stone, IAEA, INDC(NDS)-0833, 2021). A site's number counts its element's sites in the structure's order.", "By Löwdin's projections in the DFT code, Ir1's d orbitals hold 8.13 electrons, and dxy + dx²−y² − (dxz + dyz)/2 − dz² is −0.10, with z along the axis of Vzz; Ir2's d orbitals hold 8.06 electrons, and dxy + dx²−y² − (dxz + dyz)/2 − dz² is −0.12, with z along the axis of Vzz. These counts move charge from anions to cations, so they compare only between sites with like neighbours, and to about 0.03 electron. A positive imbalance makes Vzz more positive, but uneven p orbitals, which aren't counted, often outweigh it.", "The isomer shift is against Ir metal, from the density at the nucleus by a straight line that is fitted to the measured shifts of 7 sites. So few sites make the known error itself unsure, and five of them are complex ions, which we calculated in salts of our own choice."]}, "run_times": {"this_property": ["r²SCAN single point with electric field gradients (8 atoms, 2,888 k-points): 78 s on 4 vCPUs (Intel Xeon).", "r²SCAN single point with electric field gradients on a coarser k-mesh as a check (8 atoms, 1,452 k-points): 58 s on 4 vCPUs (Intel Xeon).", "r²SCAN single point (8 atoms, 676 k-points): 22 s on 4 vCPUs (AMD EPYC).", "Together these used 11 vCPU-minutes."]}}